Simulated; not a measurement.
{"formula": "NaLiFe2Si4O12", "space_group": "C2", "property": "effective masses", "method": {"name": "r²SCAN+U without spin–orbit coupling or phonons, as the bare bands' conductivity masses, averaged over each edge's carriers at 300 K", "program": "The DFT code and BoltzTraP2 26.3.1"}, "notes": ["A carrier's mass is the harmonic mean over directions.", "The distance to the next band is the least at one k-point, among the states within 0.1 eV of the edge.", "The moments are held in their order, which a real crystal may have lost at 300 K. Another order, even of nearly the same energy, can halve or double a heavy mass.", "Values are capped at 50 mₑ. A heavier mass is only rough, and the interpolation's noise can make it far too light.", "These masses can depend strongly on the U, and with the same U two codes differed by a quarter in one of our tests. Real carriers in such a crystal may hop as small polarons, which are left out.", "The remaining notes are on the crystal's structure and ground state.", "In our tests on oxides, the gap in r²SCAN with a U missed measured ones by 0.5 eV on average, and was about as often too wide as too narrow.", "r²SCAN+U can choose the wrong magnetic order, or give one to a crystal that really has none."], "caution": "Some of these results are doubtful; see the notes after them.", "values": {"electron_mass_mₑ": 40, "electron_masses_by_direction_mₑ": {"along c": 16, "along b": "over 50", "normal to the bc plane": "over 50"}, "electron_density_of_states_mass_mₑ": 22, "effective_density_of_conduction_states_at_300_K_per_cm3": 2.6e+21, "distance_to_the_next_conduction_band_of_its_spin_eV": 0.0, "hole_mass_mₑ": 3.6, "hole_masses_by_direction_mₑ": {"along b": 1.9, "at 11° from [10−1]": 4.6, "at 23° from [101]": 10}, "hole_density_of_states_mass_mₑ": 4.3, "effective_density_of_valence_states_at_300_K_per_cm3": 2.3e+20, "distance_to_the_next_valence_band_of_its_spin_eV": 0.02}, "structure": {"cell": {"a": 9.671, "b": 8.758, "c": 5.304, "beta": 108.78}, "sites": [["Na", "2a", 0, -0.0004, 0], ["Li", "2b", 0, 0.4528, 0.5], ["Fe", "2a", 0, 0.6033, 0], ["Fe", "2b", 0, 0.8068, 0.5], ["Si", "4c", 0.2051, 0.2935, 0.9982], ["Si", "4c", 0.2067, 0.1147, 0.5013], ["O", "4c", 0.1147, 0.62, 0.3946], ["O", "4c", 0.1167, 0.7851, 0.8936], ["O", "4c", 0.1335, 0.4595, 0.9232], ["O", "4c", 0.14, 0.9462, 0.4406], ["O", "4c", 0.1461, 0.195, 0.722], ["O", "4c", 0.1462, 0.2101, 0.2208]], "relaxed_in": "r²SCAN+U (U = 2.5 eV on Fe)", "starting_structure": "a calculated one from the Materials Project"}, "ground_state": {"method": "r²SCAN+U", "program": "dft", "energy_above_hull_meV_per_atom": 4, "magnetic_order": "antiferromagnetic"}, "notes_on_the_results": {"notes": ["Electrons: 15.6 mₑ along c, 110 along b and 1200 normal to the bc plane, with a harmonic mean of 40.4. Their density-of-states mass, with all bands and valleys, is 22.1 mₑ. At the edge's own wavevector, the next band of its spin lies 0.10 eV higher. Among the states within 0.1 eV of the edge, that vertical distance falls to zero.", "The magnetic cell is twice as large as the crystal's primitive cell. That folds the bands, so the next band can be the same one, brought from another wavevector."], "on_the_method": {"known_error": "We have no test on magnets or on bands as narrow as its electrons' and holes', whose masses depend strongly on the functional and the U, and whose real carriers often hop as small polarons."}}, "run_times": {"this_property": ["r²SCAN+U single point with band energies, 7 runs (40 atoms, 112 k-points, spin-polarised): from 58 s (bands at 1 k-point) to 11 min (bands at 320 k-points) on 16 vCPUs (Intel Xeon), summing to 36 min.", "BoltzTraP2, band interpolation and Boltzmann transport (40 atoms, 22 bands, 581 irreducible k-points): 24 s on 4 vCPUs (Intel Xeon).", "Together these used 9.6 vCPU-hours."]}}